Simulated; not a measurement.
{"defect": "a vacancy of Si", "place": "0.5 Å into the Si from interface 1, Si(001) under SiO₂", "stack": "SiO₂ on Si(001) (model 3)", "series": ["the Si vacancy in a stack of SiO₂ on Si(001) (model 3), by its depth at interface 1, Si(001) under SiO₂"], "model": "The clean cell has 208 atoms and is 10.9 × 10.9 Å in the plane. It repeats 18 Å of Si and 12 Å of amorphous SiO₂, with no vacuum. In the plane the Si has r²SCAN's lattice constant (a = 5.444 Å). The film is one small, fully bonded network of about 2.2 g/cm³, which stands in for the glass. The channel's atoms with one, two and three bonds to O number 2, 5 and 2 at interface 1, and 2, 5 and 0 at interface 2. The cell is one of 48 networks that were annealed by switching bonds under a model of springs, with six H atoms on chosen sorts of site. The learned potential PET-MAD relaxed the lowest, and r²SCAN chose among eight for a low energy, a clean gap, a small field in the channel and a usual density. The cell was aged until 47 anneals and pushes with PET-MAD proposed nothing that r²SCAN put 0.01 eV lower. r²SCAN then relaxed its atoms and its period. A real interface has many local structures, and this is only one. The disorder of so small a cell leaves a built-in field of about 0.5 V/nm in the film, in HSE06, which shifts its levels with depth.", "method": "Plane-wave PAW DFT in our DFT code, with waves that fade out about a cutoff of 510 eV and end at 561, the one k-point (¼, ¼, ¼) and 0.01 eV of Gaussian smearing. The meta-GGA r²SCAN and the screened hybrid HSE06 each relaxed all the atoms, at a fixed lattice. The learned potential PET-MAD, which knows no charge, relaxed 74 starts near this site and proposed 26 forms. Rough neutral single points, and then the relaxed states' orbitals, suggested which charges could be stable with the Fermi level between about -1.6 and 2.7 eV on HSE06's scale below. No charge past ±4 was tried, nor past ±2 in a cell that differs from the clean one only by an O atom or an added H. r²SCAN relaxed the likeliest forms, and some that were built by rule, with the charge +2, +1, 0, −1, −2, −3 or −4. In each charge that it held, it also relaxed any new form among the lowest two that another learned potential found from those forms and 32 or more distortions. That search had two rounds, whose starts and forms are counted together, repeats included. The second had more and other distortions, and handed up to twice as many forms to r²SCAN. In the end each charge's Gaussian was moved across the layers from the defect's centre, by its fitted dipole over that charge and by 4 Å at most. The dipole was fitted again there, and that correction is the one used unless it gave a lower energy. The forms were then ranked again. HSE06 relaxed the lowest of them and further starts, with the charge 0, −1 or −2. Each charge's lowest state was then solved again, in every functional, with a free spin and a search for lower electronic states. A charge counts only if it stays at the defect. Its periodic images are removed by this study's own solution of Komsa and Pasquarello's model, with a Gaussian charge and a fitted dipole between layers of calculated permittivity, lined up at the far atoms. As a check, HSE06 relaxed each state again in a cell of twice the area, without that search. A layer's band edges are calculated apart, in the same functional on a k-mesh, and lined up by the potential at its inner atoms. They are the bulk material's, and lack a thin layer's confinement, though a monolayer's are those of the lone sheet. A crystal's have r²SCAN's shift from spin–orbit coupling, which nothing else has, and a glass's lie in the tails of its bands. No energy has vibrations or temperature.", "known_errors": "Against 10 measured levels of dangling bonds at Si and SiC under SiO₂, HSE06 was 0.58 eV off on average (28% of the gap). That failed our check, as it did no better between like cases than predicting no change. On Si its +1/0 levels were on average 0.31 eV too low (28%), and its 0/−1 levels 0.13 eV too high (12%). On SiC those of a C adatom over a second-layer C, which may not be the measured centre, were 2.01 eV too high (62%). Against 46 measured levels of main-group defects in bulk crystals, placed in the middle of such stacks' channels, HSE06 gave a value for 43, and was 0.13 eV off on average (7% of the gap). That missed our marks, but beat predicting no change between like cases. Against 24 measured levels of transition metals placed likewise, HSE06 was 0.18 eV off on average (13% of the gap). That passed our check. Against 9 measured levels in insulators, which are less surely assigned, HSE06 gave a value for 7, and was 0.54 eV off on average (8% of the insulator's calculated gap), mostly too low. That missed our marks, but beat predicting no change between like cases. Against 36 measured valence offsets at insulators, HSE06 was 0.73 eV off on average (36% of their size), mostly too low. That missed our marks, but beat predicting no change between like cases. HSE06's isotropic hyperfine couplings were a median of 22% from 9 measured ones. That missed our marks, but beat predicting no change between like cases. This stack's HSE06 barrier for holes from Si into amorphous SiO₂, as a mean over its interfaces, is 0.69 eV (15%) under the median of 4 laboratories' measurements. This stack's HSE06 barrier for electrons from the valence edge of Si into amorphous SiO₂, as a mean over its interfaces, is 0.55 eV (13%) under the median of 2 laboratories' measurements. A 4×4 k-mesh moved r²SCAN's formation energies of seven defects by up to 0.03 eV (about 1%) in a stack on Si that is 12 Å wide, and a Si vacancy's by 0.18 eV (about 5%) in one of 11 Å. The search for forms had one round unless the method says two, and it can miss a lower one, above all in a glass. After one round, a harder search put some charge over 0.1 eV lower in r²SCAN in 18 of 70 random defects, by 0.55 eV on average (19% of those formation energies) and up to 1.3. After two, a third round did so in 8 of 50 others, by 0.47 eV on average (23% of those formation energies) and up to 1.0. A state with fewer than two unpaired electrons had our DFT code's light search for lower electronic states, and its standard one lowered none of 180 such states. In 139 defects, VASP's r²SCAN levels on the same structures differed by 0.02 eV on average (0.8% of the first layer's HSE06 gap).", "notes": ["In HSE06 these atoms have left their sites in the clean stack, by up to 2.2 Å: in charge 0, O200; in charge −2, Si95. The energies and levels of such a charge include that rearrangement.", "In HSE06's charge −2 the defect's rebonding has left Si85 short of a bond, about 4 Å away and 3.4 Å into the Si from interface 1, Si(001) under SiO₂. A carrier on such an atom counts as staying at the defect, but the place given doesn't follow it there.", "At a level outside the gap of Si, one of the two charges would in time give its carrier to those bands. It stays at the defect here, since this thin cell's gap is wider or its own atoms hold it."], "conventions": "Edges, levels and orbitals count from each functional's own valence edge of Si, where that layer comes nearest to the defect. A formation energy has the Fermi level there, and exchanges atoms with Si. A solid element has its r²SCAN structure, a dense k-mesh, and no spin unless it's Cr, Mn, Fe, Co or Ni. Atoms keep their numbers in the clean stack. The near atoms' places count from the defect's centre, with z across the layers. Each is at its periodic image nearest that, so a bond may cross the cell's edge. An IAO charge is an atom's charge in our DFT code's intrinsic atomic orbitals. A distortion includes any shift of whole layers against each other, which so small a cell can exaggerate.", "the_site_in_the_clean_stack_in_HSE06": {"atoms": [{"atom": "Si103", "bonds_angstrom": ["Si 2.357", "Si 2.368", "Si 2.403", "Si 2.430"], "bond_angles_degrees": [93.7, 101.0, 110.6, 115.5, 117.9, 119.0], "iao_charge": -0.19}], "distances_between_its_neighbours_angstrom": [3.47, 3.7, 3.92, 3.99, 4.12, 4.14]}, "band_edges_eV": {"HSE06": {"Si": {"valence": 0.0, "conduction": 1.13}, "amorphous SiO₂": {"valence": -3.43, "conduction": 4.05}}, "HISS": {"Si": {"valence": 0.0, "conduction": 1.41}, "amorphous SiO₂": {"valence": -3.92, "conduction": 4.62}}, "TASK": {"Si": {"valence": 0.0, "conduction": 1.0}, "amorphous SiO₂": {"valence": -3.24, "conduction": 5.26}}, "r²SCAN": {"Si": {"valence": 0.0, "conduction": 0.76}, "amorphous SiO₂": {"valence": -2.85, "conduction": 3.52}}, "G₀W₀ from HSE06, in the bulk crystal, on HSE06's scale, with no like correction to the defect's levels": {"known_error": "G₀W₀'s edges aren't shown to be better than the hybrids'. It has no vertex terms or vibrations, its gap of Si is 1.41 eV, or 26% over the 1.12 measured at room temperature, and a start from r²SCAN made seven crystals' gaps 6 to 15% narrower.", "Si": {"valence": -0.55, "conduction": 0.86}}}, "lowest held charges as the Fermi level rises through the gap of Si": {"HSE06": ["0"], "HISS": ["0"], "TASK": ["0"], "r²SCAN": ["0"]}, "charge_transition_levels": [{"charges": "0/−1", "eV": {"HSE06": 1.93, "HISS": 2.24, "TASK": 1.94, "r²SCAN": 1.58}, "against Si": {"over the conduction edge": ["HSE06", "HISS", "TASK", "r²SCAN"]}, "in_HSE06": {"both_charges_can_be_the_lowest": false, "mass_weighted_distortion_angstrom_root_u": 11.0, "note": "The two charges differ in their bonds, so the distortion and any relaxation energy include that rebonding, which may have a barrier.", "from the edges of Si, eV": {"over_valence": 1.93, "under_conduction": -0.81}, "from the edges of amorphous SiO₂, eV": {"over_valence": 5.36, "under_conduction": 2.11}, "at the fixed atoms of charge −1": {"vertical_level_eV": 1.13, "relaxation_energy_eV": 0.81}, "eV in a cell of twice the area": 2.0}}, {"charges": "0/−2", "eV": {"HSE06": 1.9, "HISS": 2.26, "TASK": 1.87, "r²SCAN": 1.62}, "against Si": {"over the conduction edge": ["HSE06", "HISS", "TASK", "r²SCAN"]}, "in_HSE06": {"both_charges_can_be_the_lowest": true, "mass_weighted_distortion_angstrom_root_u": 17.6, "note": "The two charges differ in their bonds, so the distortion and any relaxation energy include that rebonding, which may have a barrier.", "from the edges of Si, eV": {"over_valence": 1.9, "under_conduction": -0.77}, "from the edges of amorphous SiO₂, eV": {"over_valence": 5.32, "under_conduction": 2.15}, "eV in a cell of twice the area": 1.94}}, {"charges": "−1/−2", "eV": {"HSE06": 1.86, "HISS": 2.29, "TASK": 1.8, "r²SCAN": 1.67}, "against Si": {"over the conduction edge": ["HSE06", "HISS", "TASK", "r²SCAN"]}, "in_HSE06": {"both_charges_can_be_the_lowest": false, "mass_weighted_distortion_angstrom_root_u": 14.1, "note": "The two charges differ in their bonds, so the distortion and any relaxation energy include that rebonding, which may have a barrier.", "from the edges of Si, eV": {"over_valence": 1.86, "under_conduction": -0.74}, "from the edges of amorphous SiO₂, eV": {"over_valence": 5.29, "under_conduction": 2.18}, "eV in a cell of twice the area": 1.89}}], "U = E(q+1) + E(q−1) − 2E(q), in eV, by q": {"−1": {"HSE06": -0.07, "HISS": 0.05, "TASK": -0.14, "r²SCAN": 0.09}}, "charge_states": [{"charge": "0", "formation_energy_eV": {"HSE06": 0.65, "HISS": 0.81, "r²SCAN": 0.71}, "in_HSE06": {"net_spin_moment_mu_B": 0, "atoms": [{"atom": "Si96", "bonds_angstrom": {"Si87": 2.366, "Si88": 2.397, "Si104": 2.442}, "bond_angles_degrees": [90.8, 101.8, 110.1], "iao_charge": -0.1, "iao_charge_in_the_clean_stack": -0.11}, {"atom": "Si105", "bonds_angstrom": {"O200": 1.65, "O174": 1.663, "Si117": 2.392, "Si100": 2.445}, "bond_angles_degrees": [90.7, 92.4, 103.4, 110.2, 124.3, 127.4], "iao_charge": 0.93, "iao_charge_in_the_clean_stack": 1.05}, {"atom": "Si95", "bonds_angstrom": {"Si84": 2.366, "Si85": 2.394, "Si98": 2.402}, "bond_angles_degrees": [90.3, 100.7, 107.8], "iao_charge": -0.11, "iao_charge_in_the_clean_stack": -0.11}, {"atom": "Si125", "bonds_angstrom": {"O201": 1.616, "O191": 1.619, "O152": 1.626, "O200": 1.636}, "bond_angles_degrees": [105.1, 108.5, 109.0, 110.1, 111.3, 112.9], "iao_charge": 1.83, "iao_charge_in_the_clean_stack": 1.49}, {"atom": "Si117", "bonds_angstrom": {"O198": 1.624, "O183": 1.627, "O206": 1.647, "Si105": 2.392}, "bond_angles_degrees": [94.2, 106.0, 107.6, 111.1, 112.6, 124.1], "iao_charge": 1.42, "iao_charge_in_the_clean_stack": 1.83}, {"atom": "O200", "bonds_angstrom": {"Si125": 1.636, "Si105": 1.65}, "bond_angles_degrees": [152.5], "iao_charge": -0.91, "iao_charge_in_the_clean_stack": -0.91}], "distances_across_the_defect_angstrom": {"Si96–Si95": 2.65, "Si105–Si125": 3.19, "Si96–Si105": 4.18, "Si105–Si95": 4.21, "Si96–Si125": 4.22, "Si95–Si125": 4.36}, "new_bonds_angstrom": {"Si105–Si117": 2.39, "Si125–O200": 1.64}, "broken_bonds_angstrom": {"Si117–O200": 3.21}, "largest_move_of_a_host_atom_angstrom": {"within 5 Å": 2.18, "beyond": 0.5}, "included_correction_for_periodic_images_eV": 0.0, "near_atoms_angstrom": {"O200": [-0.12, 0.11, 1.51], "Si96": [0.92, 0.68, -1.77], "Si95": [-0.95, -1.18, -1.81], "Si105": [-1.41, 1.14, 1.66], "Si125": [0.94, -0.98, 2.11], "O191": [2.43, -0.62, 1.58], "O152": [0.49, -2.46, 1.61], "Si104": [2.15, 2.37, -0.51], "Si100": [-2.6, 2.13, -0.22], "O174": [-0.89, 2.64, 2.16], "Si98": [-2.6, -2.37, -0.52], "O196": [3.0, 1.8, 0.77], "O203": [-1.91, -3.12, 0.74], "Si87": [-0.09, 2.36, -3.09], "O144": [1.31, 3.67, 0.06], "Si131": [3.59, 0.52, 1.57], "O201": [1.04, -0.95, 3.72], "Si88": [2.68, -0.39, -3.01], "Si84": [-2.66, -0.26, -3.16], "Si85": [0.04, -2.99, -3.03], "Si117": [-2.28, 0.62, 3.83], "O198": [-1.29, -0.39, 4.63], "O206": [-2.04, 2.13, 4.43], "O183": [-3.79, 0.07, 4.1]}}, "change of HSE06's formation energy in a cell of twice the area, eV": -0.12, "higher_forms_without_the_electronic_search": {"r²SCAN": [{"eV_higher": 0.55, "net_spin_moment_mu_B": 0, "new_bonds_angstrom": {"Si105–Si125": 2.52}}, {"eV_higher": 0.85, "net_spin_moment_mu_B": 0, "new_bonds_angstrom": {"Si100–O200": 1.68, "Si105–Si117": 2.38, "Si105–Si125": 2.47}, "broken_bonds_angstrom": {"Si100–Si105": 3.06, "Si117–O200": 3.56}}, {"eV_higher": 1.39, "net_spin_moment_mu_B": 0, "new_bonds_angstrom": {"Si93–H106": 1.49, "Si95–Si100": 2.33, "Si96–Si100": 2.42, "Si105–Si125": 2.42}, "broken_bonds_angstrom": {"Si92–Si100": 2.78, "Si93–Si100": 3.52, "Si100–H106": 2.77}}, {"eV_higher": 2.09, "net_spin_moment_mu_B": 0, "new_bonds_angstrom": {"Si95–Si96": 2.44, "Si95–Si100": 2.38, "Si95–Si105": 2.33, "Si105–Si125": 2.37}, "broken_bonds_angstrom": {"Si84–Si95": 3.21, "Si85–Si95": 4.06, "Si100–Si105": 3.28}}]}}, {"charge": "−1", "formation_energy_eV": {"HSE06": 2.58, "HISS": 3.05, "r²SCAN": 2.28}, "in_HSE06": {"net_spin_moment_mu_B": 1, "atoms": [{"atom": "Si96", "bonds_angstrom": {"Si87": 2.351, "Si104": 2.383, "Si88": 2.39}, "bond_angles_degrees": [93.1, 104.5, 106.7], "iao_charge": -0.24, "iao_charge_in_the_clean_stack": -0.11}, {"atom": "Si105", "bonds_angstrom": {"O200": 1.661, "O174": 1.674, "Si100": 2.456, "Si125": 2.504}, "bond_angles_degrees": [91.5, 92.0, 103.8, 104.2, 110.7, 148.6], "iao_charge": 0.9, "iao_charge_in_the_clean_stack": 1.05}, {"atom": "Si95", "bonds_angstrom": {"Si98": 2.343, "Si84": 2.345, "Si85": 2.38}, "bond_angles_degrees": [90.2, 101.9, 105.4], "iao_charge": -0.24, "iao_charge_in_the_clean_stack": -0.11}, {"atom": "Si125", "bonds_angstrom": {"O191": 1.632, "O152": 1.642, "O201": 1.646, "Si105": 2.504}, "bond_angles_degrees": [103.9, 104.8, 106.3, 109.5, 112.9, 118.2], "iao_charge": 1.42, "iao_charge_in_the_clean_stack": 1.49}], "distances_across_the_defect_angstrom": {"Si105–Si125": 2.5, "Si96–Si95": 2.92, "Si96–Si105": 3.68, "Si105–Si95": 3.84, "Si96–Si125": 3.94, "Si95–Si125": 4.12}, "new_bonds_angstrom": {"Si105–Si125": 2.5}, "largest_move_of_a_host_atom_angstrom": {"within 5 Å": 0.98, "beyond": 0.25}, "hirshfeld_spins": {"Si96": 0.22, "Si95": 0.2, "Si104": 0.08, "Si98": 0.06}, "hyperfine_couplings_MHz": [{"atom": "Si95", "isotope": "Si-29", "isotropic": -421.9, "principal_values": [-457.9, -405.0, -402.8]}, {"atom": "Si96", "isotope": "Si-29", "isotropic": -389.8, "principal_values": [-431.4, -371.6, -366.4]}, {"atom": "Si89", "isotope": "Si-29", "isotropic": -63.8, "principal_values": [-76.9, -58.4, -56.1]}, {"atom": "Si90", "isotope": "Si-29", "isotropic": -61.7, "principal_values": [-70.9, -57.7, -56.4]}], "localised_orbitals": [{"eV": 1.19, "spin": "up", "filling": 1.0, "share_on_the_near_atoms": 0.58, "largest_shares": {"Si96": 0.2, "Si95": 0.18, "Si104": 0.08, "Si98": 0.06}}], "included_correction_for_periodic_images_eV": 0.04, "near_atoms_angstrom": {"Si105": [-1.02, 1.0, 1.41], "Si96": [1.03, 0.86, -1.64], "Si125": [0.72, -0.71, 1.96], "Si95": [-1.03, -1.21, -1.73], "O152": [0.31, -2.23, 1.48], "O191": [2.27, -0.41, 1.53], "Si100": [-2.41, 2.1, -0.29], "O200": [-2.11, 0.28, 2.43], "O174": [-0.67, 2.46, 2.15], "Si104": [2.27, 2.55, -0.51], "Si98": [-2.69, -2.37, -0.56], "O196": [3.08, 1.97, 0.8], "O201": [0.77, -0.75, 3.61], "O203": [-2.03, -3.16, 0.71], "Si87": [-0.03, 2.4, -3.06], "Si131": [3.54, 0.61, 1.53], "Si88": [2.66, -0.29, -2.97], "O144": [1.37, 3.82, 0.07], "Si84": [-2.67, -0.28, -3.13], "Si85": [-0.02, -2.94, -3.0]}}, "change of HSE06's formation energy in a cell of twice the area, eV": -0.06, "higher_forms_without_the_electronic_search": {"r²SCAN": [{"eV_higher": 0.94, "net_spin_moment_mu_B": 1, "new_bonds_angstrom": {"Si95–Si96": 2.43, "Si95–Si100": 2.39, "Si95–Si105": 2.32, "Si105–Si125": 2.37}, "broken_bonds_angstrom": {"Si84–Si95": 3.17, "Si85–Si95": 3.92, "Si100–Si105": 3.26}}, {"eV_higher": 1.1, "net_spin_moment_mu_B": 1, "new_bonds_angstrom": {"Si95–Si105": 2.59, "Si100–O174": 1.71, "Si105–Si125": 2.44}, "broken_bonds_angstrom": {"Si92–Si100": 2.95, "Si105–O174": 3.11}}]}}, {"charge": "−2", "formation_energy_eV": {"HSE06": 4.45, "HISS": 5.34, "r²SCAN": 3.95}, "in_HSE06": {"net_spin_moment_mu_B": 0, "atoms": [{"atom": "Si96", "bonds_angstrom": {"Si87": 2.342, "Si104": 2.359, "Si95": 2.398, "Si88": 2.42}, "bond_angles_degrees": [94.5, 99.6, 108.4, 108.6, 115.9, 125.1], "iao_charge": -0.11, "iao_charge_in_the_clean_stack": -0.11}, {"atom": "Si105", "bonds_angstrom": {"O200": 1.664, "O174": 1.683, "Si95": 2.295, "Si125": 2.367}, "bond_angles_degrees": [100.7, 101.9, 104.0, 106.6, 119.8, 121.2], "iao_charge": 0.88, "iao_charge_in_the_clean_stack": 1.05}, {"atom": "Si95", "bonds_angstrom": {"Si105": 2.295, "Si100": 2.383, "Si96": 2.398, "Si98": 2.62}, "bond_angles_degrees": [87.6, 102.9, 104.4, 105.6, 113.3, 133.3], "iao_charge": -0.24, "iao_charge_in_the_clean_stack": -0.11}, {"atom": "Si125", "bonds_angstrom": {"O191": 1.634, "O152": 1.643, "O201": 1.646, "Si105": 2.367}, "bond_angles_degrees": [105.2, 105.8, 107.7, 110.2, 113.7, 114.0], "iao_charge": 1.39, "iao_charge_in_the_clean_stack": 1.49}, {"atom": "Si84", "bonds_angstrom": {"Si76": 2.333, "Si92": 2.352, "Si79": 2.394, "Si98": 2.524}, "bond_angles_degrees": [94.9, 100.4, 106.0, 109.1, 109.9, 133.8], "iao_charge": -0.09, "iao_charge_in_the_clean_stack": 0.0}, {"atom": "Si85", "bonds_angstrom": {"Si80": 2.366, "Si77": 2.378, "Si94": 2.379}, "bond_angles_degrees": [96.4, 100.3, 101.8], "iao_charge": -0.25, "iao_charge_in_the_clean_stack": 0.01}, {"atom": "Si100", "bonds_angstrom": {"H106": 1.494, "Si92": 2.328, "Si93": 2.336, "Si95": 2.383}, "bond_angles_degrees": [99.1, 108.4, 108.9, 110.5, 112.2, 116.9], "iao_charge": 0.1, "iao_charge_in_the_clean_stack": 0.04}], "distances_across_the_defect_angstrom": {"Si105–Si95": 2.29, "Si105–Si125": 2.37, "Si96–Si95": 2.4, "Si96–Si105": 3.67, "Si95–Si125": 3.67, "Si96–Si125": 4.38}, "new_bonds_angstrom": {"Si84–Si98": 2.52, "Si95–Si96": 2.4, "Si95–Si100": 2.38, "Si95–Si105": 2.29, "Si105–Si125": 2.37}, "broken_bonds_angstrom": {"Si84–Si95": 3.14, "Si85–Si95": 3.91, "Si100–Si105": 3.24}, "largest_move_of_a_host_atom_angstrom": {"within 5 Å": 1.93, "beyond": 0.48}, "localised_orbitals": [{"eV": -0.22, "spin": "both", "filling": 1.0, "share_on_the_near_atoms": 0.38, "largest_shares": {"Si95": 0.12, "Si100": 0.07, "Si92": 0.04, "Si105": 0.04}}], "included_correction_for_periodic_images_eV": 0.18, "near_atoms_angstrom": {"Si95": [-0.96, 0.26, -0.61], "Si105": [-0.6, 0.76, 1.6], "Si96": [1.04, 1.06, -1.67], "Si125": [1.02, -0.82, 2.29], "O152": [0.5, -2.26, 1.71], "O191": [2.53, -0.5, 1.74], "O200": [-1.94, 0.21, 2.43], "O203": [-1.65, -2.73, 0.24], "O174": [-0.53, 2.37, 2.09], "Si98": [-2.45, -1.87, -0.97], "Si100": [-2.45, 2.11, -0.69], "Si104": [2.29, 2.64, -0.44], "O196": [3.03, 1.96, 0.88], "H106": [-2.95, 2.44, 0.67], "Si88": [2.57, -0.3, -2.96], "Si87": [-0.09, 2.5, -3.13], "Si85": [-0.22, -2.86, -2.85], "Si131": [3.67, 0.64, 1.58], "O144": [1.37, 3.9, 0.11], "Si84": [-2.84, -0.45, -3.02], "O201": [1.16, -0.95, 3.93], "Si93": [-1.34, 3.91, -1.68], "Si79": [-1.45, 0.99, -4.33], "Si92": [-4.18, 1.14, -1.92], "Si80": [1.25, -1.72, -4.31], "Si94": [1.4, -4.35, -1.95], "Si77": [-1.35, -4.32, -4.34], "Si76": [-4.14, -1.66, -4.54]}}, "change of HSE06's formation energy in a cell of twice the area, eV": -0.03, "higher_forms_without_the_electronic_search": {"r²SCAN": [{"eV_higher": 0.26, "net_spin_moment_mu_B": 0, "new_bonds_angstrom": {"Si95–Si105": 2.49, "Si100–O174": 1.72, "Si105–Si125": 2.42}, "broken_bonds_angstrom": {"Si92–Si100": 2.95, "Si105–O174": 3.13}}]}}], "charges_tried_and_not_held": {"r²SCAN": {"+2": "a hole lay in the stack's own filled states, wholly or in part", "+1": "a hole lay in the stack's own filled states, wholly or in part", "−3": "an electron lay in the stack's own empty states, wholly or in part", "−4": "an electron lay in the stack's own empty states, wholly or in part"}}, "agreement_of_the_functionals": {"formation_energies_of_one_sign": "3 of 3"}, "run_times": ["r²SCAN relaxation in our DFT code, 45 runs (207 to 208 atoms): 37 to 885 s each on 16 vCPUs (AMD EPYC, AMD EPYC 9755, Intel Xeon, Intel Xeon 6975P-C).", "search of the defect's forms with the learned potential PET-MAD, 2 runs (207 atoms): 393 to 466 s each on 16 vCPUs (AMD EPYC).", "r²SCAN single point with a search for lower states in our DFT code, 4 runs (207 to 208 atoms): 67 to 221 s each on 16 vCPUs (AMD EPYC, Intel Xeon).", "r²SCAN rough single points on the proposed forms in our DFT code, 7 runs (207 atoms): 53 to 110 s each on 16 vCPUs (AMD EPYC, Intel Xeon).", "relaxations with a learned potential, and not DFT, 5 runs (207 atoms): 3 to 12 s each on one shared H100.", "HSE06 relaxation in our DFT code, 2 runs (208 to 416 atoms): 17 to 32 s each on one H200.", "HSE06 single point with a search for lower states in our DFT code (208 atoms): 27 s on one H200.", "HSE06 relaxation in our DFT code, 3 runs (207 atoms): 161 to 848 s each on 16 vCPUs (AMD EPYC, Intel Xeon).", "HSE06 single point with a search for lower states in our DFT code, 4 runs (207 atoms): 27 to 30 s each on one H100.", "HISS single point with a search for lower states in our DFT code, 3 runs (207 atoms): 41 to 43 s each on one H100.", "HISS single point with a search for lower states in our DFT code (208 atoms): 50 s on one H200.", "TASK single point with a search for lower states in our DFT code, 3 runs (207 atoms): 10 to 12 s each on one H100.", "TASK single point with a search for lower states in our DFT code (208 atoms): 72 s on 16 vCPUs (AMD EPYC).", "r²SCAN relaxation in our DFT code (208 atoms): 12 s on one H100.", "HSE06 relaxation in our DFT code, 3 runs (415 atoms): 31 to 53 s each on one H100."]}